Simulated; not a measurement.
{"formula": "K4P3", "space_group": "Cmcm", "property": "electric field gradients and quadrupole couplings", "method": {"name": "r²SCAN+rVV10", "program": "dft", "known_error": "In our tests on 74 crystals, 83 quadrupole couplings of various elements lay typically 10% from the measured ones, and within 25% four times in five, though small ones can be far off."}, "notes": ["The gradients are for atoms at rest. Vzz is the tensor's principal value of largest size. A coupling is the size of eQVzz/h, for the isotope's tabulated quadrupole moment Q (Stone, IAEA, INDC(NDS)-0833, 2021). A site's number counts its element's sites in the structure's order."], "caution": "Some of these results are doubtful; see the notes after them.", "structure": {"cell": {"a": 4.96, "b": 11.22, "c": 14.744}, "sites": [["K", "4a", 0, 0, 0], ["K", "4c", 0, 0.0191, 0.25], ["K", "8f", 0, 0.3077, 0.1102], ["P", "4c", 0, 0.7151, 0.25], ["P", "8f", 0, 0.385, 0.6234]], "relaxed_in": "r²SCAN+rVV10", "starting_structure": "a measured one from the Crystallography Open Database"}, "values": {"sites": {"K1": {"Vzz_1e21_V_per_m2": 4.36, "asymmetry": 0.32, "Vzz_axis": "at 89° to its shortest bond (to P)", "isotope": "39K", "quadrupole_coupling_size_MHz": 6.36, "highest_NQR_line_MHz": 3.23}, "K2": {"Vzz_1e21_V_per_m2": -1.63, "asymmetry": 0.03, "Vzz_axis": "along a", "isotope": "39K", "quadrupole_coupling_size_MHz": 2.37, "highest_NQR_line_MHz": 1.19}, "K3": {"Vzz_1e21_V_per_m2": -0.74, "asymmetry": 0.27, "Vzz_axis": "towards a neighbouring P", "isotope": "39K", "quadrupole_coupling_size_MHz": 1.09, "highest_NQR_line_MHz": 0.549}, "P1": {"Vzz_1e21_V_per_m2": 5.32, "asymmetry": 0.1}, "P2": {"Vzz_1e21_V_per_m2": 7.12, "asymmetry": 0.77}}}, "ground_state": {"method": "r²SCAN+rVV10", "program": "dft", "energy_above_hull_meV_per_atom": 6, "magnetic_order": "none"}, "notes_on_the_results": {"notes": ["At P1 and P2, a coarser mesh of k-points may change the gradient by up to a quarter, or by 0.04 × 10²¹ V/m² where it is small."]}, "run_times": {"this_property": ["r²SCAN+rVV10 single point with electric field gradients, 2 runs (14 atoms): 15 s (240 k-points) and 16 s (480 k-points) on 16 vCPUs (AMD EPYC)."]}}